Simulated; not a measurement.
{"material": "amorphous SiO₂/largely crystalline HfO₂ with an oxide layer of 50% Ge and 50% Nb", "family": "dipole layers between amorphous silica and largely crystalline hafnia", "design": {"dopant": "Nb", "codopant": "Ge", "share": 50}, "added_cations_1e14_per_cm2": {"Ge": 3.63, "Nb": 3.63}, "method": "Learned potentials made this structure. NEP89 quenched the two films, and PET-MAD relaxed them, and then, with every mass set to 25 u, melted the middle of the stack at 5000 K, held it at 3200 K for 4.5 ps, cooled it to 1400 K in 9 ps and then to 100 K, and relaxed it. r²SCAN at 500 eV (PAW, Γ point, dipole correction) then relaxed it for up to 12 steps, towards 0.12 eV/Å. Atoms tagged 0 stayed where the potentials put them, and those tagged 2 moved as one body. The undoped stacks' and crystalline oxides' values were calculated beforehand in the DFT code, with the same PAW files. A threshold shift is the vacuum step of a blank, which is the same stack with a layer of HfO₂, less this stack's.", "check_against_measurements": "This method missed its check: for six elements, differences between mean shifts were 0.32 V off, where 0.25 was allowed and predicting no change gives 0.44. That supports a large change's direction, and not its size. The other quantities are unchecked. No measured shift was compared for Ge. No measured shift was compared for Nb.", "limits": "There is no silicon channel, gate metal or fixed charge, and the layer was put at the interface by hand. The potentials have no explicit long-range electrostatics. PET-MAD's energies favour large dipoles more than r²SCAN's do, so it probably exaggerates differences between layers. The slab's free faces can set its gap. The melt's height is fixed by an assumed volume for each oxide, which the added thickness mostly repeats.", "note": "This is one small glass. Its step scatters from glass to glass by 0.6 to 1.2 V, depending on the layer, so only the mean of many is a prediction. A state's shares are as the DFT code divides it among the atoms, and another division would give other shares.", "zero_of_the_shifts": "The blank only adds HfO₂ to HfO₂, which should shift nothing, yet its vacuum step lies 0.26 ± 0.05 V from that of the stack with no layer, for an unknown cause. So the zero of these shifts is unsure by about that much, and those from the blank were mostly more negative than the measured ones. This layer's mean shift is negative from the blank and positive from the stack with no layer, so the calculation doesn't show which way it moves a threshold.", "threshold_shift_of_all_cells_V": {"mean": -0.135, "standard_error": 0.064, "cells": 125, "mean_from_the_stack_with_no_layer": 0.124}, "r2SCAN": {"vacuum_step_hafnia_less_silica_eV": -0.91, "slab_gap_eV": 3.042, "highest_filled_state_shares": {"O": 0.94, "Si": 0.0, "Hf": 0.06, "Ge": 0.0, "Nb": 0.0}, "lowest_empty_state_shares": {"O": 0.37, "Si": 0.01, "Hf": 0.01, "Ge": 0.08, "Nb": 0.52}, "threshold_shift_V": -0.951, "largest_force_left_eV_per_angstrom": 0.165, "dopants": {"Ge": {"effective_coordination_number": 3.95, "oxygen_bond_angstrom": 1.768, "share_of_its_oxygens_on_Si": 0.2, "share_of_its_oxygens_on_Hf": 0.53}, "Nb": {"effective_coordination_number": 5.27, "oxygen_bond_angstrom": 1.948, "share_of_its_oxygens_on_Si": 0.13, "share_of_its_oxygens_on_Hf": 0.74}}, "Si_O_Si_bridges": 43, "oxygens_on_one_Si": 10, "O_O_bonds": 0}, "structure_from_the_learned_potentials": {"cell_angstrom": [10.5, 10.5, 29.0], "elements": "O O O O Si O Si O O O O O Si O O Si Si Si O Si Si O O O Si O Si O O Si O O O Si O O O O O Si Si O O Si O O O O O Si Si O O O O O O Si Si O Si O O O Si Si O O Si O O Si O Hf Hf O O O O O O O O O O O O Hf O O Hf Hf O O O Hf Hf O O Hf O Hf Hf O Hf Hf Hf Hf O O Hf O Hf O O O O O O O O O O Hf O O O O Hf Hf Hf Hf O O O O Hf O Hf O O Hf O O O O O O O Ge Ge Ge Ge O O O Nb O O Nb O O O O Nb O O Nb O O", "tags": "01001111001000010100011011110001001000001110110010001011111100011010110121211222221112211222122211121112112111222212111121112122211212222221211111111111111111111111111111", "positions_angstrom": [[7.958, 3.794, 7.461], [6.12, 8.816, 9.974], [5.118, 6.359, 5.161], [9.864, 5.05, 5.91], [2.916, 9.631, 9.356], [1.212, 2.96, 9.84], [4.39, 3.675, 10.042], [7.202, 10.314, 11.938], [9.252, 0.925, 7.612], [0.346, 1.408, 5.479], [7.01, 3.866, 16.589], [6.62, 9.999, 7.475], [1.799, 3.466, 8.423], [5.679, 4.941, 7.25], [5.818, 0.955, 5.302], [1.604, 7.607, 11.082], [1.825, 1.175, 6.157], [6.178, 9.085, 11.603], [1.164, 7.209, 6.368], [4.845, 2.131, 5.852], [5.746, 4.946, 5.617], [5.939, 3.618, 9.503], [6.777, 2.487, 12.007], [1.703, 10.051, 6.162], [2.187, 1.838, 10.54], [4.832, 9.589, 12.431], [7.934, 6.609, 11.894], [7.578, 5.039, 12.176], [5.318, 7.782, 7.49], [0.31, 5.913, 6.942], [3.46, 8.271, 5.816], [3.706, 2.362, 10.79], [8.858, 8.914, 8.641], [5.643, 9.071, 8.424], [2.797, 8.646, 10.641], [2.117, 8.838, 8.241], [7.311, 4.863, 5.152], [4.976, 3.59, 5.1], [1.847, 2.175, 7.445], [2.095, 8.552, 6.642], [9.471, 7.511, 9.271], [10.227, 10.111, 12.853], [7.757, 0.932, 9.736], [9.296, 1.217, 5.983], [2.335, 3.844, 12.902], [3.349, 3.926, 8.813], [4.357, 10.012, 8.742], [9.771, 6.56, 7.967], [8.442, 6.815, 10.344], [6.4, 3.652, 7.934], [5.002, 7.804, 5.89], [8.697, 2.614, 5.406], [0.328, 7.772, 10.116], [8.28, 0.032, 5.433], [10.15, 0.071, 10.138], [9.146, 1.717, 11.833], [4.456, 4.805, 11.224], [8.962, 0.061, 8.976], [7.652, 1.273, 11.353], [2.335, 7.436, 19.953], [6.719, 10.214, 5.837], [3.318, 1.574, 5.579], [5.481, 2.404, 7.362], [1.339, 1.359, 11.832], [10.36, 0.673, 11.638], [8.514, 4.124, 5.964], [2.253, 0.552, 9.607], [6.064, 8.851, 5.213], [7.133, 3.725, 13.057], [6.662, 7.632, 12.153], [1.253, 4.799, 7.674], [4.178, 10.21, 13.796], [6.302, 2.399, 22.076], [3.718, 9.243, 19.75], [7.767, 2.397, 23.468], [1.331, 7.866, 12.641], [9.753, 4.136, 20.125], [1.049, 5.9, 22.079], [1.05, 9.404, 22.076], [1.052, 2.403, 22.086], [9.025, 9.413, 21.878], [3.813, 7.653, 23.835], [4.925, 5.213, 17.38], [4.81, 7.6, 20.186], [4.796, 2.356, 18.315], [6.619, 4.145, 23.898], [3.776, 9.414, 21.879], [3.426, 9.598, 16.466], [9.838, 1.653, 17.954], [3.812, 4.151, 23.845], [5.189, 7.648, 22.369], [7.772, 5.896, 23.467], [7.766, 7.76, 19.953], [1.374, 7.652, 23.888], [9.028, 2.4, 21.886], [5.183, 0.65, 22.368], [3.47, 5.835, 19.812], [1.935, 0.525, 16.637], [2.36, 0.637, 19.669], [10.433, 0.653, 22.37], [5.013, 4.207, 20.149], [9.193, 7.288, 14.91], [8.801, 9.37, 19.726], [6.625, 7.648, 23.894], [0.905, 7.556, 18.508], [3.353, 2.451, 19.78], [7.772, 9.401, 23.465], [9.048, 2.259, 19.791], [2.321, 9.09, 18.174], [10.292, 0.671, 20.239], [2.522, 5.9, 23.465], [6.299, 9.399, 22.079], [2.52, 2.401, 23.473], [9.059, 4.152, 23.842], [3.041, 7.692, 16.0], [1.368, 0.65, 23.897], [3.346, 6.3, 13.618], [2.728, 9.548, 14.23], [10.309, 7.692, 20.232], [7.224, 5.25, 19.042], [9.059, 0.649, 23.843], [2.51, 4.191, 20.226], [10.359, 9.443, 18.254], [8.871, 6.122, 19.714], [6.616, 0.65, 23.894], [0.907, 1.557, 14.405], [3.81, 0.653, 23.841], [1.371, 4.154, 23.9], [10.437, 7.653, 22.366], [6.004, 5.209, 15.6], [6.223, 0.75, 18.624], [10.436, 4.149, 22.374], [7.627, 9.703, 17.921], [9.026, 5.902, 21.882], [9.064, 7.654, 23.835], [3.779, 5.898, 21.882], [2.521, 9.404, 23.463], [3.777, 2.405, 21.887], [5.184, 4.146, 22.373], [9.744, 6.586, 17.963], [6.3, 5.896, 22.083], [8.663, 2.725, 16.072], [4.994, 10.013, 15.173], [4.765, 9.828, 18.001], [5.806, 4.18, 13.924], [9.334, 0.69, 15.532], [4.912, 0.562, 20.243], [7.566, 6.26, 15.387], [2.465, 3.589, 15.805], [0.112, 10.448, 14.524], [1.364, 4.052, 17.267], [3.107, 5.298, 12.208], [7.937, 10.209, 16.271], [2.083, 6.046, 11.005], [0.354, 8.844, 15.165], [3.785, 1.35, 13.754], [6.009, 4.043, 18.473], [10.27, 3.859, 16.538], [1.774, 2.663, 18.3], [2.427, 2.565, 14.252], [1.883, 5.599, 17.995], [7.321, 2.607, 18.775], [7.668, 0.55, 20.054], [8.058, 8.909, 15.181], [1.977, 7.514, 14.425], [0.607, 6.42, 15.006], [7.099, 1.238, 16.491], [0.978, 0.581, 18.29], [8.229, 3.249, 14.197], [9.036, 7.046, 12.999]]}, "structure_after_r2SCAN": {"cell_angstrom": [10.5, 10.5, 29.0], "elements": "O O O O Si O Si O O O O O Si O O Si Si Si O Si Si O O O Si O Si O O Si O O O Si O O O O O Si Si O O Si O O O O O Si Si O O O O O O Si Si O Si O O O Si Si O O Si O O Si O Hf Hf O O O O O O O O O O O O Hf O O Hf Hf O O O Hf Hf O O Hf O Hf Hf O Hf Hf Hf Hf O O Hf O Hf O O O O O O O O O O Hf O O O O Hf Hf Hf Hf O O O O Hf O Hf O O Hf O O O O O O O Ge Ge Ge Ge O O O Nb O O Nb O O O O Nb O O Nb O O", "tags": "01001111001000010100011011110001001000001110110010001011111100011010110121211222221112211222122211121112112111222212111121112122211212222221211111111111111111111111111111", "positions_angstrom": [[7.958, 3.794, 7.461], [6.193, 8.744, 9.906], [5.118, 6.359, 5.161], [9.864, 5.05, 5.91], [2.918, 9.623, 9.358], [1.221, 2.956, 9.837], [4.413, 3.645, 10.001], [7.274, 10.19, 11.907], [9.252, 0.925, 7.612], [0.346, 1.408, 5.479], [6.585, 3.747, 16.077], [6.62, 9.999, 7.475], [1.799, 3.466, 8.423], [5.679, 4.941, 7.25], [5.818, 0.955, 5.302], [1.625, 7.522, 10.971], [1.825, 1.175, 6.157], [6.253, 8.977, 11.525], [1.164, 7.209, 6.368], [4.845, 2.131, 5.852], [5.746, 4.946, 5.617], [5.963, 3.6, 9.489], [6.718, 2.358, 11.864], [1.703, 10.051, 6.162], [2.215, 1.833, 10.502], [4.836, 9.518, 12.159], [7.956, 6.479, 11.886], [7.498, 4.919, 11.961], [5.318, 7.782, 7.49], [0.31, 5.913, 6.942], [3.46, 8.271, 5.816], [3.74, 2.322, 10.731], [8.858, 8.914, 8.641], [5.643, 9.071, 8.424], [2.77, 8.642, 10.638], [2.117, 8.838, 8.241], [7.311, 4.863, 5.152], [4.976, 3.59, 5.1], [1.847, 2.175, 7.445], [2.095, 8.552, 6.642], [9.467, 7.504, 9.263], [10.326, 9.917, 12.666], [7.763, 0.863, 9.711], [9.296, 1.217, 5.983], [2.247, 3.747, 12.65], [3.358, 3.906, 8.784], [4.357, 10.012, 8.742], [9.771, 6.56, 7.967], [8.501, 6.798, 10.36], [6.4, 3.652, 7.934], [5.002, 7.804, 5.89], [8.697, 2.614, 5.406], [0.367, 7.756, 10.019], [8.28, 0.032, 5.433], [10.21, 0.094, 10.042], [9.152, 1.599, 11.835], [4.489, 4.776, 11.162], [8.975, 0.042, 8.95], [7.664, 1.165, 11.325], [2.447, 7.276, 19.214], [6.719, 10.214, 5.837], [3.318, 1.574, 5.579], [5.481, 2.404, 7.362], [1.364, 1.327, 11.791], [10.386, 0.599, 11.574], [8.514, 4.124, 5.964], [2.26, 0.548, 9.573], [6.064, 8.851, 5.213], [7.013, 3.648, 12.863], [6.7, 7.539, 12.111], [1.253, 4.799, 7.674], [4.139, 10.068, 13.509], [6.381, 2.236, 21.529], [3.734, 9.084, 19.274], [7.846, 2.234, 22.921], [1.252, 7.61, 12.523], [9.809, 3.994, 19.543], [1.128, 5.736, 21.532], [1.128, 9.241, 21.528], [1.131, 2.239, 21.538], [9.104, 9.249, 21.331], [3.892, 7.49, 23.287], [4.721, 5.2, 17.238], [4.878, 7.473, 19.674], [4.831, 2.211, 17.853], [6.698, 3.982, 23.351], [3.855, 9.25, 21.332], [3.351, 9.496, 16.08], [9.822, 1.454, 17.448], [3.89, 3.988, 23.298], [5.268, 7.484, 21.822], [7.851, 5.733, 22.92], [7.852, 7.572, 19.46], [1.453, 7.489, 23.34], [9.106, 2.237, 21.339], [5.262, 0.486, 21.821], [3.622, 5.705, 19.189], [1.888, 0.431, 16.119], [2.391, 0.55, 19.264], [10.512, 0.489, 21.823], [5.102, 4.002, 19.696], [9.015, 6.966, 15.061], [8.814, 9.227, 19.183], [6.704, 7.484, 23.347], [0.97, 7.45, 17.815], [3.364, 2.342, 19.291], [7.851, 9.238, 22.917], [9.084, 2.114, 19.24], [2.197, 9.173, 17.809], [10.339, 0.519, 19.707], [2.6, 5.736, 22.917], [6.378, 9.236, 21.532], [2.599, 2.238, 22.926], [9.138, 3.988, 23.294], [2.794, 7.562, 15.966], [1.447, 0.486, 23.35], [3.365, 6.118, 13.621], [2.751, 9.296, 13.959], [10.421, 7.465, 19.593], [7.311, 5.058, 18.524], [9.138, 0.486, 23.296], [2.59, 4.107, 19.637], [10.308, 9.325, 17.722], [8.958, 5.976, 19.138], [6.695, 0.486, 23.346], [0.623, 1.482, 14.18], [3.889, 0.489, 23.294], [1.45, 3.99, 23.352], [10.516, 7.489, 21.819], [5.559, 5.213, 15.234], [6.208, 0.595, 18.133], [10.514, 3.986, 21.826], [7.536, 9.521, 17.463], [9.105, 5.739, 21.335], [9.143, 7.49, 23.288], [3.858, 5.734, 21.335], [2.6, 9.241, 22.916], [3.856, 2.241, 21.34], [5.263, 3.983, 21.826], [9.589, 6.657, 17.201], [6.379, 5.732, 21.535], [8.394, 2.544, 15.858], [5.003, 9.83, 14.846], [4.733, 9.673, 17.55], [5.628, 4.118, 13.606], [9.078, 0.496, 15.144], [4.962, 0.393, 19.74], [7.173, 6.162, 15.218], [2.279, 3.441, 15.432], [0.005, 10.277, 14.377], [1.144, 3.863, 16.854], [3.115, 5.208, 12.13], [7.686, 9.996, 15.775], [2.196, 6.005, 10.861], [0.302, 8.666, 15.029], [3.644, 1.173, 13.523], [6.019, 3.905, 17.992], [10.0, 3.749, 16.223], [1.68, 2.487, 17.868], [2.211, 2.354, 13.926], [1.644, 5.42, 17.486], [7.468, 2.484, 18.019], [7.712, 0.465, 19.518], [7.98, 8.638, 14.806], [1.82, 7.31, 14.293], [0.536, 6.18, 14.843], [6.828, 1.011, 16.01], [1.002, 0.433, 17.882], [8.08, 3.16, 13.998], [9.003, 6.7, 13.081]]}, "run_times": ["melt and quench of 2 cells with the learned potential PET-MAD, 64 runs (170 atoms): 2,487 to 5,472 s each on 4 vCPUs (AMD EPYC, Intel Xeon).", "r²SCAN relaxation, 128 runs (170 atoms): 121 to 1,749 s each on 16 vCPUs (AMD EPYC, Intel Xeon).", "HSE06 single point, 4 runs (170 atoms): 461 to 986 s each on 16 vCPUs (AMD EPYC, Intel Xeon)."]}